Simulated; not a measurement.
{"formula": "Rb3Mn2Cl2F5", "space_group": "I4/mmm", "property": "orbital make-up of the electronic states", "method": {"name": "r²SCAN+U (U = 1.7 eV on Mn), with Löwdin's projections of the states", "program": "our DFT code", "known_error": "In our tests on eleven compounds of Cr to Ni, VASP's U, which acts on other orbitals than our DFT code's, gave the d states 1 to 9 points more of the valence edge, in one made the lowest empty state another band's, and moved the d states' centre up by up to 0.4 eV and the anion's p down by up to 0.6 in the five where those were compared, while another choice of orbitals often changes a share by 10 to 60% of itself."}, "notes": ["Our DFT code projects the states on free atoms' orbitals, made orthogonal by Löwdin's method, and our own script averages over energy, so counts and shares are approximate.", "A shell's centre is the mean energy of the middle 80% of its filled states, over all its element's atoms, and its marks are the means around their 10% and 90% points. Its count includes its share of the bonds, so a formally empty shell has one too.", "What a shell has below the lowest energy that is counted, as in the 2s bands of N, O and F, is left out, so its count can be short.", "Energies are from the valence-band top, and states are counted down to −12 eV, or −17 for Rb 4p. A shell may have gaps between its marks, so its centre is a mean and needn't be a level. Weight in a distant band can pull a mark far out, and the centre too.", "The U lowers the filled states of the shell that it acts on and raises the empty ones, so these figures depend on its size.", "The shares of the highest filled and the lowest empty state are means over any states that are degenerate with them. Those within 0.3 eV can differ, since a flatter band nearby can outweigh that state.", "These states are calculated without spin–orbit coupling, which would split Rb 4p.", "The remaining notes are on the crystal's structure and ground state.", "In our tests on five chlorides and bromides, the gap in r²SCAN with a U was up to 1.5 eV too narrow. We have tested no fluoride, whose gap may be several eV too narrow.", "r²SCAN+U can choose the wrong magnetic order, or give one to a crystal that really has none."], "caution": "Some of these results are doubtful; see the notes after them.", "values": {"filled_shells": {"Rb 4p": {"electrons_per_atom": 6.0, "centre_eV": -8.95, "lower_mark_eV": -9.1, "upper_mark_eV": -8.8}, "Mn 3d": {"electrons_per_atom": 5.1, "centre_eV": -1.8, "lower_mark_eV": -4.4, "upper_mark_eV": -0.2}, "Cl 3p": {"electrons_per_atom": 5.7, "centre_eV": -1.76, "lower_mark_eV": -2.9, "upper_mark_eV": -1.0}, "F 2p": {"electrons_per_atom": 5.8, "centre_eV": -3.51, "lower_mark_eV": -4.9, "upper_mark_eV": -2.1}}, "shares_within_0.3_eV_of_the_valence_band_top_percent": {"Mn 3d": 58, "Cl 3p": 23, "F 2p": 16, "the rest": 3}, "shares_within_0.3_eV_of_the_conduction_band_bottom_percent": {"Cl 3p": 2, "F 2p": 1, "Mn 3d": 1, "the rest": 96}, "shares_of_the_highest_filled_state_percent": {"Mn 3d": 56, "Cl 3p": 24, "F 2p": 17, "the rest": 2}, "shares_of_the_lowest_empty_state_percent": {"Cl 3p": 1, "Mn 3d": 1, "the rest": 98}}, "structure": {"cell": {"a": 4.378, "c": 24.155}, "sites": [["Rb", "2a", 0, 0, 0], ["Rb", "4e", 0, 0, 0.1691], ["Mn", "4e", 0, 0, 0.4137], ["Cl", "4e", 0, 0, 0.3091], ["F", "2b", 0, 0, 0.5], ["F", "8g", 0, 0.5, 0.0843]], "relaxed_in": "r²SCAN+U (U = 1.7 eV on Mn)", "starting_structure": "a calculated one from the Alexandria database"}, "ground_state": {"method": "r²SCAN+U", "program": "our DFT code", "energy_above_hull_meV_per_atom": 16, "magnetic_order": "antiferromagnetic"}, "notes_on_the_results": {"notes": ["The highest energy at which Rb 4p holds most of the states is −8.72 eV, and the next band begins 3.20 eV above that.", "The rest of the states lies in shells that aren't named, such as most elements' outer s, or in no orbital, as between the atoms. At the conduction-band bottom it is so large that the named shells are a poor description. Most metals' empty p shells aren't projected on, so their neighbours' counts and shares take in part of that weight."]}, "run_times": {"this_property": ["Our DFT code, r²SCAN+U single point with density of states (24 atoms, 100 k-points, 900-point k-mesh for the density of states, spin-polarised): 2.2 min on 16 vCPUs (Intel Xeon)."]}}